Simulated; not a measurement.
{"formula": "EuVO4", "space_group": "I4_1/amd", "property": "relaxed structure and ground state", "method": {"name": "r²SCAN0", "program": "dft", "in_general": "The crystal is relaxed with density functional theory in a plane-wave PAW code, using r²SCAN0, a hybrid of r²SCAN with a quarter of exact exchange, with spin. DFT starts from a learned potential's guess (PET-MAD or PET-OMat) where that lies near the starting structure, and from the starting structure too where the guess goes far. A few collinear magnetic orders are tried wherever a moment survives, and the relaxation keeps the starting symmetry unless such an order lowers it. All this is at 0 K, for perfectly ordered crystals, without zero-point energy, spin–orbit coupling, a Hubbard U or long-range dispersion forces. Here r²SCAN relaxes each crystal first and searches its magnetic orders. r²SCAN0 then relaxes it again on a coarser k-mesh, and its energy is corrected to the usual mesh by the change that r²SCAN shows between the two. In HSE06, where we tested it, that leaves an error of about 2 meV per atom in an insulator, and up to 20 in a metal. Where both functionals give a crystal no moments and a gap of over 0.15 eV, and r²SCAN shows that the coarser mesh displaces its structure, that is corrected in the same way."}, "notes": ["Eu's 4f electrons are in the valence. Functionals often place such levels poorly, and we haven't tested r²SCAN0 on them."], "caution": "Some of these results are doubtful; see the notes after them.", "values": {"volume_Å3_per_atom": 13.7, "density_g_per_cm3": 5.39, "band_gap_eV": 4.93, "least_direct_gap_eV": 4.93, "magnetic_order": "ferromagnetic", "net_spin_moment_μB_per_formula_unit": 6.0, "largest_atomic_spin_moment_μB": 5.92}, "structure": {"origin_choice": 2, "cell": {"a": 7.208, "c": 6.331}, "sites": [["Eu", "4a", 0, 0.75, 0.125], ["V", "4b", 0, 0.25, 0.375], ["O", "16h", 0, 0.0694, 0.2047]], "relaxed_in": "r²SCAN0", "starting_structure": "a calculated one from the Materials Project", "before_relaxation": {"space_group": "I4_1/amd", "origin_choice": 2, "cell": {"a": 7.295, "c": 6.402}, "sites": [["Eu", "4a", 0, 0.75, 0.125], ["V", "4b", 0, 0.25, 0.375], ["O", "16h", 0, 0.0685, 0.2043]]}}, "notes_on_the_results": {"notes": ["Relaxed EuVO₄: space group I4_1/amd, 12 atoms in the primitive cell, 13.70 Å³ per atom, 5.39 g/cm³", "Neighbours: Eu has 8 O (4 at 2.36 and 4 at 2.46 Å) [distorted EuO₈ triangular dodecahedron]. V has 4 O at 1.69 Å [VO₄ tetrahedron, angles 101 to 114°]. O has 1 V at 1.69 Å and 2 Eu at 2.36 and 2.46 Å. The shortest Eu–V distance is 3.17 Å, Eu–Eu 3.94 Å and V–V 3.94 Å.", "Formation energy: −3.048 eV per atom, from distorted bcc Eu (space group Cmme, antiferromagnetic in the lowest state that our search found in r²SCAN0), bcc V (space group Im-3m) and O₂ molecules.", "A moment of about 6 μB marks Eu as trivalent, or nearly so. The real trivalent ion has no moment in its ground state, since its orbital moment, which is left out here, cancels its spin. Functionals also tend to put its one empty majority-spin 4f level too low, which can make a gap far too narrow.", "Magnetism: undecided, since r²SCAN0 can't rank its best parallel and opposed orders. The results here are for the one that is ferromagnetic, with a net moment of 6.00 μB per formula unit (μ₀M = 0.850 T). The moments within atomic spheres, whose radii are about 0.4 of each atom's shortest bond and so grow with it, are Eu 5.92 μB. r²SCAN searched the magnetic orders from 21 collinear starts, and its best with opposed spins was then relaxed in r²SCAN0, as were parallel spins. In r²SCAN0 it lies 0.7 meV per Eu below them, which is too little to rank them. In r²SCAN itself, the best order with opposed spins lies 0.1 meV per Eu above parallel spins.", "This order strains the crystal by up to 0.6% and shifts atoms by up to 0.01 Å, which is averaged out in the structure above.", "r²SCAN had relaxed the crystal to 13.92 Å³ per atom.", "Band gap (r²SCAN0): 4.93 eV, direct, at Γ. Both edges belong to the majority spin. On this structure r²SCAN's gap is 0.52 eV, from a point near k = (0, 0, 0.74) to a point near k = (0, 0, 0.44), and its least direct gap within one spin is 0.54 eV. Here k is in the reciprocal axes of the conventional cell."], "on_the_method": {"caveats": ["A moment of about 6 μB marks Eu as trivalent, or nearly so. The real trivalent ion has no moment in its ground state, since its orbital moment, which is left out here, cancels its spin. Functionals also tend to put its one empty majority-spin 4f level too low, which can make a gap far too narrow."]}}, "run_times": {"this_calculation": ["r²SCAN single point, 12 runs (spin-polarised): from 12 s (12 atoms, 5×5×5 k-mesh, light settings) to 3.0 min (24 atoms, 48 k-points, light settings) on 4 vCPUs, summing to 12 min.", "r²SCAN single point, 3 runs (spin-polarised): from 20 s (12 atoms, 8×8×8 k-mesh) to 96 s (24 atoms, 64 k-points, light settings) on 16 vCPUs, summing to 2.7 min.", "r²SCAN relaxation, 2 runs (12 atoms, spin-polarised): 37 s (6×6×6 k-mesh, 7 steps) and 70 s (5×5×5 k-mesh, 8 steps) on 16 vCPUs (AMD EPYC).", "r²SCAN single point, 5 runs (24 atoms, spin-polarised, light settings): from 7 s to 15 s (both of those: 32 k-points) on 16 vCPUs (Intel Xeon), summing to 60 s.", "r²SCAN single point, 12 runs (12 atoms, spin-polarised): from 13 s (45 k-points) to 69 s (240 k-points) on 4 vCPUs (Intel Xeon), summing to 5.3 min.", "r²SCAN relaxation, 2 runs (spin-polarised): 14 s (12 atoms, 5×5×5 k-mesh, 6 steps) and 15 s (24 atoms, 63 k-points, 5 steps) on 16 vCPUs.", "r²SCAN0 single point, 3 runs (12 atoms, 45 k-points, spin-polarised): 29 to 70 s each on 16 vCPUs, summing to 2.3 min.", "PBEsol+U single point (12 atoms, 3×3×3 k-mesh, spin-polarised): 13 s on 4 vCPUs (Intel Xeon).", "PBEsol+U search for the lowest filling of the orbitals, 2 runs (12 atoms, 3×3×3 k-mesh, spin-polarised, light settings): 26 to 75 s each on 4 vCPUs (Intel Xeon).", "PBEsol+U single point, 3 runs (12 atoms, 3×3×3 k-mesh, spin-polarised): 10 to 14 s each on 4 vCPUs (Intel Xeon), summing to 37 s.", "r²SCAN0 single point, 2 runs (12 atoms, 45 k-points, spin-polarised): 2.1 to 3.8 min each on 16 vCPUs (Intel Xeon).", "r²SCAN0 relaxation, 2 runs (12 atoms, 45 k-points, spin-polarised, 5 steps): 79 to 96 s each on 16 vCPUs (Intel Xeon).", "r²SCAN single point with band energies, 3 runs (12 atoms, 240 k-points, spin-polarised): from 9 s (bands at 13 k-points) to 21 s (bands at 151 k-points) on 16 vCPUs, summing to 40 s.", "r²SCAN0 single point with band energies (12 atoms, 45 k-points, bands at 4 k-points, spin-polarised): 37 s on 16 vCPUs (Intel Xeon).", "Together these used 6.2 vCPU-hours."]}}